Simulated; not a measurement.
{"formula": "HgIn2Te4", "space_group": "I-42m", "property": "the elastic constants, and the bulk, shear and Young's moduli", "method": {"name": "small strains, starting from the crystal as relaxed in revTPSS", "program": "VASP 6.6.1", "run_in": "revTPSS", "as_run": ["VASP strained the relaxed crystal, in revTPSS."], "in_general": "The cell is strained slightly along each independent direction, its atoms are relaxed, and the elastic constants are read from the stresses, in the ground state's own method and magnetic order. The moduli are Hill's means for a dense polycrystal at 0 K. They say how a perfect crystal gives at first, and nothing of when it yields or breaks. Our DFT code, VASP or ABINIT gives the forces and stresses, and our own scripts fit the constants to them. Outside our DFT code they also relax the atoms, and they correct VASP's stress for its cutoff.", "caveats": ["Two orderings of Hg and In have been reported. This is the one in I-42m, and the one in I-4 is calculated apart."]}, "notes": ["VASP strained the relaxed crystal, in revTPSS."], "structure": {"cell": {"a": 6.235, "c": 12.727}, "sites": [["Hg", "2a", 0, 0, 0], ["In", "4d", 0, 0.5, 0.25], ["Te", "8i", 0.2792, 0.2792, 0.1131]], "relaxed_in": "revTPSS", "starting_structure": "a guess, made by ordering Hg and In as in a defect stannite, in the cell of an entry of the Crystallography Open Database"}, "values": {"bulk_modulus_in_GPa": 25, "shear_modulus_in_GPa": 13, "Young's_modulus_in_GPa": 34}, "notes_on_the_results": {"notes": ["Elastic constants in GPa (atoms relaxed under strains of about 1%, x along a and y in the plane of a and b): C₁₁ = 36.5, C₁₂ = 23.5, C₁₃ = 17.2, C₃₃ = 33.4, C₄₄ = 16.7, C₆₆ = 23.3.", "A polycrystal, by Hill's mean: bulk modulus 24.5 GPa, shear modulus 13.2 GPa, Young's modulus 33.7 GPa, Poisson's ratio 0.27."]}, "run_times": {"this_calculation": ["The learned potential PET-OMat, finite-difference Hessian to precondition DFT's relaxation, 5 runs (7 atoms): 15 to 19 s each on 4 vCPUs (AMD EPYC), summing to 86 s.", "VASP, revTPSS relaxation in a fixed cell for the elastic constants, 5 runs (7 atoms, 200 k-points): from 2.6 min (2 steps) to 13 min (9 steps) on 16 vCPUs, summing to 43 min.", "Together these used 12 vCPU-hours."]}}